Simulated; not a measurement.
{"material": "amorphous SiO₂", "defect": "N in place of O", "method": "These results are calculated by density functional theory, in the hybrid HSE06 unless a key names another functional. The film is modelled by 6 periodic cells, with no surface, which were chosen from 12 for a low energy, a wide gap and few dangling bonds. First the learned potential PET-MAD-S 1.6 quenched them from the melt at about 80 K/ps, with springs to keep hot anions from pairing. r²SCAN then aged each by keeping whichever of over 100 local disturbances lowered it, and r²SCAN+rVV10 relaxed it to zero stress. Plain r²SCAN then relaxed its atoms once more. Each site is a random O atom of a cell. The film only relaxes about the defect, and isn't melted or annealed with it, so an impurity that was there during growth may be bonded otherwise. Our plane-wave PAW DFT code relaxed each charge at fixed volume and spin, first in r²SCAN (500 eV) from distorted starts and from the neighbouring charges' structures, and then in HSE06 (450 eV) from the best of those, at the k-point (¼, ¼, ¼), with Γ too for the band edges. Spin–orbit coupling and zero-point motion are left out. Charged cells have Kumagai and Oba's correction, and vertical levels that of Gake et al., both in our own code, with the film's dielectric constants from perturbation theory in r²SCAN, at Γ in one to three of its cells.", "known_error": "In our tests, mostly on vacancies, H and main-group guests in oxides and nitrides, a site's thermodynamic level in HSE06 moved by 0.05 eV in VASP at the same structures (root mean square), by 0.2 in a cell four times as large, and by 0.2 with 60% more starts, which moved a mean of six sites by 0.1. Most hardly moved, and a few by 1 eV or more. Those starts moved HSE06's vertical levels by 0.4 eV, and formation energies in both HSE06 and r²SCAN by 0.2, apart from two sites in Si₃N₄. Where we compared them, HSE06's gaps of such cells lay from about 1.5 eV under measured ones (SiO₂ and AlN) to about 1 over (Nb₂O₅), so whether a level near an edge is in a real film's gap isn't settled.", "check_against_measurements": "In HSE06, eleven vertical levels in amorphous oxides were 0.9 eV from measured absorption, photoemission and detrapping energies (root mean square), which misses our bar of 0.6, though an absorption also has the attraction that these leave out. The error in a change was 1.2 eV, against 2.1 for predicting none. HSE06's thermodynamic levels in two silicate glasses failed against redox potentials in melts: under 80% of pairs were in order, and changes were worse than predicting none. A melt compensates each charge and these cells don't, and the errors follow the defect's charge, by about 1 eV for each unit.", "warnings": ["Some of these results are doubtful; see the notes after them."], "definitions": "A level is the Fermi level at which two relaxed charges are equal in energy, whatever barrier lies between them. A vertical level keeps the atoms of its first charge, and has no attraction between electron and hole. Each method's edges are its own highest filled and lowest empty levels of the same cell with nothing added. They can be tail states, and they and the film's own traps can lie on the miscoordinated atoms that a fast quench leaves. U is the level at which a charge gains an electron less that at which it loses one. It is given only at sites where every carrier is on or beside the defect, so its mean needn't be the difference of the mean levels. A carrier counts as spread if under about half of it lies in a sphere of 15 atoms' volume. So small a cell can't hold a shallow, hydrogen-like state. A state with no unpaired electron is spin-restricted. Each method has its own state of each charge, which is the lowest that it found, except that one with a spread carrier has to be 0.7 eV lower to count, and one with a carrier trapped elsewhere 0.5 eV. Charges that weren't tried can be lower, as the film itself can trap further carriers. A bond is any contact within 0.45 Å of the covalent radii's sum that no third atom bridges at over 80°. Formation energies have the Fermi level at the method's own valence edge, and exchange atoms with N₂ molecules and O₂ molecules. They leave out what the glass itself gained, where undoing the defect shows a gain. An atom's spin or share is that in its Voronoi cell.", "charges_tried": ["+1", "0", "−1"], "site": "6 of 6", "place_angstrom": [0.64, 4.11, 9.96], "bonds_of_the_O_that_was_there_in_r2scan": "Si at 1.61, Si at 1.62 Å", "the_host_cells_atoms_by_number_of_bonds_in_r2scan": {"O": {"2": 72}, "Si": {"4": 36}}, "structure_before_relaxing_made_from_the_r2scan_host": {"lattice_angstrom": [[11.895, -0.315, -0.535], [-0.315, 11.763, -0.245], [-0.535, -0.245, 11.568]], "positions_angstrom": {"O1": [7.01, 2.31, 7.44], "O2": [3.79, 7.68, 5.48], "O3": [6.27, 6.72, 5.61], "O4": [5.13, 6.77, 0.76], "O5": [3.93, 9.84, 2.13], "O6": [6.2, 2.15, 0.77], "O7": [4.77, 0.91, 2.58], "O8": [8.99, 0.63, 6.83], "O9": [10.83, 5.07, 5.82], "O10": [11.4, 1.51, 8.77], "O11": [4.18, 3.23, 3.4], "O12": [0.66, 2.2, 5.0], "O13": [10.05, 10.08, 6.47], "O14": [0.04, 6.63, 8.41], "O15": [2.13, 10.5, 0.28], "O16": [8.41, 5.44, 6.81], "O17": [2.08, 1.24, 6.97], "O18": [3.14, 10.77, 6.29], "O19": [2.69, 3.73, 0.5], "O20": [10.22, 3.77, 8.01], "O21": [8.09, 3.7, -0.16], "O22": [11.34, 9.87, 0.41], "O23": [8.19, 1.07, -0.55], "O24": [7.39, 6.51, 1.95], "O25": [7.14, 1.1, 5.07], "O26": [2.71, 5.65, 10.67], "O27": [1.07, 5.8, 0.58], "O28": [11.13, 7.71, 5.82], "O29": [10.66, 0.18, 4.89], "O30": [2.34, 1.82, 2.39], "O31": [4.39, 5.68, 4.0], "O32": [10.57, 6.44, 10.13], "O33": [2.72, 7.92, 7.86], "O34": [10.15, 0.17, 10.63], "O35": [3.76, 1.35, 0.21], "O36": [8.92, 3.07, 5.81], "O37": [5.31, 3.92, 5.64], "O38": [3.78, 5.61, 7.1], "O39": [8.96, 4.37, 2.26], "O40": [5.44, 11.28, 0.52], "O41": [9.53, -0.34, 1.28], "O42": [2.88, 8.02, 0.55], "O43": [6.59, 4.36, 3.34], "O44": [10.07, 8.13, 8.19], "O45": [5.7, 10.63, 5.77], "O46": [10.46, 4.79, 0.2], "O47": [4.04, 7.93, 10.1], "O48": [5.84, 2.22, 9.77], "O49": [2.49, 10.02, 9.41], "O50": [0.55, 3.34, 7.46], "O51": [8.44, 6.0, 4.28], "O52": [2.68, 3.6, 5.96], "O53": [6.37, 9.0, 1.28], "O54": [4.45, 3.1, 7.88], "O55": [3.46, 1.0, 4.77], "O56": [0.42, 8.62, 10.13], "O57": [10.0, 2.28, 0.91], "O58": [5.52, 7.82, 3.32], "O59": [1.1, 1.72, 0.12], "O60": [11.25, 7.17, 1.14], "O61": [8.12, 10.59, 4.76], "O62": [6.15, 10.86, 3.13], "O63": [8.51, 7.96, 6.07], "O64": [1.36, 9.08, 2.39], "O65": [5.13, 0.51, 7.88], "O66": [4.7, 9.65, 8.07], "O67": [0.16, 11.23, 9.79], "O68": [-0.16, 0.5, 3.05], "O69": [0.94, 11.39, 4.85], "O70": [10.65, 9.41, 2.6], "O71": [1.41, 6.48, 6.14], "Si72": [6.69, 2.12, 11.11], "Si73": [2.58, 0.16, 5.86], "Si74": [11.22, 7.31, 8.96], "Si75": [-0.22, 8.99, 2.05], "Si76": [2.59, 9.38, 1.37], "Si77": [11.45, 6.03, 0.0], "Si78": [4.05, 4.07, 6.67], "Si79": [5.48, 10.26, 1.8], "Si80": [9.93, 8.48, 6.62], "Si81": [5.12, 0.99, 1.01], "Si82": [1.14, 10.05, 10.3], "Si83": [6.65, 11.24, 4.6], "Si84": [9.39, 3.79, 0.82], "Si85": [8.01, 1.81, 6.27], "Si86": [10.57, 10.74, 1.59], "Si87": [7.88, 6.53, 5.71], "Si88": [9.61, 0.86, 0.18], "Si89": [4.62, 10.83, 6.95], "Si90": [1.51, 4.69, 11.2], "Si91": [9.32, 11.23, 5.64], "Si92": [5.01, 7.03, 4.63], "Si93": [6.11, 7.49, 1.82], "Si94": [2.91, 6.91, 6.63], "Si95": [7.85, 5.31, 2.94], "Si96": [2.47, 2.16, 0.8], "Si97": [-0.25, 3.35, 8.85], "Si98": [0.13, 0.71, 4.62], "Si99": [1.46, 2.62, 6.36], "Si100": [9.59, 4.33, 6.61], "Si101": [5.17, 4.27, 4.07], "Si102": [5.61, 2.02, 8.21], "Si103": [-0.3, 0.79, 10.53], "Si104": [3.52, 8.88, 8.88], "Si105": [3.64, 1.73, 3.36], "Si106": [3.45, 6.96, 11.27], "Si107": [-0.07, 6.61, 6.78], "N108": [0.64, 4.11, 9.96]}}, "gap_in_hse06_ev": 7.48, "gap_in_r2scan_ev": 6.37, "levels": [{"charges": "+1/0", "above_valence_edge_in_hse06_ev": 1.24, "below_conduction_edge_in_hse06_ev": 6.24, "above_valence_edge_in_r2scan_ev": 0.41}, {"charges": "0/−1", "above_valence_edge_in_hse06_ev": 3.67, "below_conduction_edge_in_hse06_ev": 3.81, "above_valence_edge_in_r2scan_ev": 2.83}], "vertical_levels": [{"from_charge": "+1", "to_charge": "0", "above_valence_edge_in_hse06_ev": 2.77, "below_conduction_edge_in_hse06_ev": 4.71}, {"from_charge": "0", "to_charge": "+1", "above_valence_edge_in_hse06_ev": -0.05, "below_conduction_edge_in_hse06_ev": 7.53, "notes_on_hse06": ["Here it lies within the valence band."]}, {"from_charge": "0", "to_charge": "−1", "above_valence_edge_in_hse06_ev": 5.0, "below_conduction_edge_in_hse06_ev": 2.48}, {"from_charge": "−1", "to_charge": "0", "above_valence_edge_in_hse06_ev": 2.41, "below_conduction_edge_in_hse06_ev": 5.08}], "u_by_charge_in_hse06_ev": {"0": 2.43}, "states_in_hse06": [{"charge": "+1", "unpaired_electrons": 2, "carriers": "on or beside the defect", "lowest_of_the_charges_tried_at_fermi_levels": "below 1.24 eV", "formation_energy_in_hse06_ev": 4.03, "formation_energy_in_r2scan_ev": 4.77, "correction_included_in_hse06_ev": 0.41, "bonds_of_the_added_N": "Si at 1.84, Si at 1.84 Å", "atoms_with_most_spin": [{"atom": "N108", "spin": 1.79}], "unpaired_electrons_tried_in_either_method": [0, 2], "starts": {"HSE06": 1, "r²SCAN": 12}, "largest_force_ev_per_angstrom": 0.016, "relaxed_positions_of_atoms_that_moved_over_0.15_angstrom": {"Si90": [1.65, 4.74, 11.32], "Si97": [-0.43, 3.22, 8.7]}}, {"charge": "0", "unpaired_electrons": 1, "carriers": "on or beside the defect", "lowest_of_the_charges_tried_at_fermi_levels": "above 1.24 eV and below 3.67 eV", "formation_energy_in_hse06_ev": 5.27, "formation_energy_in_r2scan_ev": 5.18, "bonds_of_the_added_N": "Si at 1.70, Si at 1.70 Å", "atoms_with_most_spin": [{"atom": "N108", "spin": 0.88}], "unpaired_electrons_tried_in_either_method": [1], "starts": {"HSE06": 1, "r²SCAN": 10}, "largest_force_ev_per_angstrom": 0.012, "relaxed_positions_of_atoms_that_moved_over_0.15_angstrom": {"O46": [10.56, 4.72, 0.3], "O50": [0.37, 3.21, 7.33]}}, {"charge": "−1", "unpaired_electrons": 0, "lowest_of_the_charges_tried_at_fermi_levels": "above 3.67 eV", "formation_energy_in_hse06_ev": 8.94, "formation_energy_in_r2scan_ev": 8.01, "correction_included_in_hse06_ev": 0.41, "bonds_of_the_added_N": "Si at 1.60, Si at 1.61 Å", "unpaired_electrons_tried_in_either_method": [0], "starts": {"HSE06": 1, "r²SCAN": 6}, "largest_force_ev_per_angstrom": 0.01, "relaxed_positions_of_atoms_that_moved_over_0.15_angstrom": {"O7": [4.88, 1.03, 2.58], "O10": [11.25, 1.44, 8.75], "O12": [0.72, 2.11, 4.89], "O34": [10.24, 0.14, 10.76], "O46": [10.57, 4.72, 0.3], "O50": [0.29, 3.12, 7.3], "O59": [1.21, 1.71, 0.02], "N108": [0.74, 4.05, 9.84]}}], "notes_on_the_results": {"warnings": ["HSE06 often shares a hole between two O in silica, as at five of our six sites of Al there, where spin resonance finds it on one."]}}